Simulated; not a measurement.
{"formula": "Pd3Au4Zn4", "space_group": "Immm", "property": "optical response and colour of a metal", "method": {"name": "r²SCAN", "program": "dft", "known_error": "In our tests on 21 metals, its reflectance near 633 nm missed the measured one by 4 percentage points in the median, but by 19 to 28 in copper, TiN and AuAl₂, and in an earlier test by 38 in VN."}, "notes": ["The spectrum is that of independent particles, without local fields or spin–orbit coupling. The free electrons' damping isn't calculated, but taken as 0.1 eV. The transitions between bands are smeared by 0.1 eV, and their lifetimes, which would smooth peaks and dips, are left out.", "A reflectance is a flat surface's at normal incidence, and the colour is that of its mirror reflection in daylight. They and ε are means over polarisations. The film is free-standing and has that mean ε, and the sunlight is AM1.5G. The sphere is far smaller than the wavelength, and a value for a range is a mean over photon energy.", "r²SCAN puts the filled d bands of Au too high, so any transitions from them begin too low, in a true metal by some tenths of an eV.", "The lowest plasmon is taken as the first energy at which ε₁ rises through zero with an ε₂ under 2, or under 5 if that zero is sharp."], "values": {"unscreened_plasma_energy_of_free_electrons_eV": 6.79, "least_unscreened_plasma_energy_over_polarisations_eV": 6.55, "polarisation_of_plasmon_and_onset": "none, as they are those of the mean ε", "lowest_plasmon_eV": null, "interband_onset_eV": null, "reflectance_percent": {"450 nm": 48, "550 nm": 68, "633 nm": 76, "650 nm": 77}, "permittivity_at_633_nm": {"ε1": -14, "ε2": 9.2}, "interband_ε2": {"0.5 eV": 95, "0.75 eV": 47, "1 eV": 27, "1.25 eV": 19, "1.5 eV": 13, "2 eV": 8.2, "3 eV": 7.2, "5 eV": 5.5}, "plasmonic_quality_−ε1/ε2_at_633_nm": 1.5, "colour_CIELAB": {"L*": 86, "a*": 1, "b*": 17, "C*": 17}, "sunlight_absorbed_by_an_opaque_piece_percent": 25, "daylight_through_a_10_nm_film_percent": 42, "width_of_hyperbolic_range_eV": 0.0, "absorption_of_a_small_sphere_in_water_um2_per_um3": {"400 to 700 nm": 29, "700 to 1350 nm": 2.5}, "mean_interband_ε2_from_800_to_2500_nm": 35}, "structure": {"cell": {"a": 2.898, "b": 3.302, "c": 35.144}, "sites": [["Pd", "2a", 0, 0, 0], ["Pd", "4i", 0, 0, 0.362], ["Au", "4i", 0, 0, 0.0856], ["Au", "4i", 0, 0, 0.2781], ["Zn", "4i", 0, 0, 0.1766], ["Zn", "4i", 0, 0, 0.458]], "relaxed_in": "r²SCAN", "starting_structure": "a calculated one from the Alexandria database"}, "ground_state": {"method": "r²SCAN", "program": "dft", "energy_above_hull_meV_per_atom": 26, "magnetic_order": "none"}, "notes_on_the_results": {"notes": ["The free electrons' plasma energy is 6.79 eV (6.7 along a, 7.1 along b and 6.5 along c). The mean ε₁ first rises through zero at 5.67 eV, but with an ε₂ of 4.8 that is too damped to count as a plasmon. With such a loss a zero counts only if its width is under a fifth of its energy, and this one's width is more than that energy. The mean ε has no plasmon up to 24 eV.", "The mean ε₂ of the transitions between bands is already over 1 at 0.3 eV, the lowest energy that is looked at, so no onset is given.", "At 633 nm, depending on the polarisation, it reflects 75% along a, 79% along b and 75% along c, a contrast of 5 points by the unrounded values.", "The absorption of a small sphere of it in water has no strong, clear peak between 0.5 and 5 eV, but rises to 77 μm² per μm³ by 5 eV. The sphere's plasmon needs ε₁ near −3.5 and a small ε₂.", "From 5.40 eV to 6.18 eV, ε₁ is negative for one polarisation and positive for another, and that is the widest of several such stretches. But to count as hyperbolic it has to be larger in size than ε₂ in both, and no such range is 0.05 eV wide. Within that stretch it comes nearest at 5.59 eV, where ε is 0.22 + 5.0i along a, −0.19 + 4.7i along b and −0.20 + 4.8i along c.", "The remaining notes are on the crystal's structure and ground state.", "The crystal's relaxation began in space group C2/m with 11 atoms in the primitive cell, and ended within 0.03 Å of the higher symmetry of space group Immm."]}, "run_times": {"this_property": ["r²SCAN single point with independent-particle optics (11 atoms, 360 k-points, 180-point k-mesh for the optics, 161 bands, k·p interpolation between the k-points): 72 s on 16 vCPUs (AMD EPYC)."]}}